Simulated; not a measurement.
{"formula": "NaTlIBr", "space_group": "R3m", "property": "effective masses", "method": {"name": "r²SCAN+rVV10 without spin–orbit coupling or phonons, as the bare bands' conductivity masses, averaged over each edge's carriers at 300 K", "program": "The DFT code and BoltzTraP2 26.3.1", "known_error": "Without spin–orbit coupling, masses in compounds of Tl, Pb, Bi, Po or At can be far off, and in our tests on two lead chalcogenides were about four times the measured ones or more."}, "notes": ["A carrier's mass is the harmonic mean over directions.", "The distance to the next band is the least at one k-point, among the states within 0.1 eV of the edge.", "Spin–orbit coupling on its heavy atoms can change the masses markedly.", "Coordinates of k are in the reciprocal axes of the conventional cell.", "The remaining notes are on the crystal's structure and ground state.", "Without spin–orbit coupling, the gap in r²SCAN+rVV10 of a halide of Tl or Pb is typically about 10% too narrow.", "With spin–orbit coupling a gap in r²SCAN+rVV10 is usually too narrow, so it needn't be nearer the real one than the gap without."], "structure": {"cell": {"a": 4.407, "c": 24.01}, "sites": [["Na", "3a", 0, 0, 0], ["Tl", "3a", 0, 0, 0.1569], ["I", "3a", 0, 0, 0.5856], ["Br", "3a", 0, 0, 0.3978]], "relaxed_in": "r²SCAN+rVV10", "starting_structure": "a calculated one from the Alexandria database"}, "values": {"electron_mass_mₑ": 0.69, "electron_masses_by_direction_mₑ": {"in the ab plane": 0.74, "along c": 0.62}, "electron_density_of_states_mass_mₑ": 1.5, "effective_density_of_conduction_states_at_300_K_per_cm3": 4.7e+19, "conduction_bottom_at": "zone-boundary point k = (0.5, 0, 0.5)", "distance_to_the_next_conduction_band_eV": 1.62, "hole_mass_mₑ": 0.98, "hole_masses_by_direction_mₑ": {"in the ab plane": 2.1, "along c": 0.48}, "hole_density_of_states_mass_mₑ": 1.6, "effective_density_of_valence_states_at_300_K_per_cm3": 4.9e+19, "valence_top_at": "zone-boundary point k = (0, 0, 1.5)", "distance_to_the_next_valence_band_eV": 0.31}, "ground_state": {"method": "r²SCAN+rVV10", "program": "dft", "energy_above_hull_meV_per_atom": 68, "magnetic_order": "none"}, "run_times": {"this_property": ["r²SCAN+rVV10 single point with band energies, 4 runs (4 atoms, 75 k-points): from 8 s (bands at 50 k-points) to 17 s (bands at 288 k-points) on 4 vCPUs (Intel Xeon), summing to 51 s.", "r²SCAN+rVV10 single point with band energies, 2 runs (4 atoms, 75 k-points, bands at 320 k-points): 8 to 21 s each on 16 vCPUs (Intel Xeon).", "BoltzTraP2, band interpolation and Boltzmann transport (4 atoms, 4 bands, 611 irreducible k-points): 32 s on 4 vCPUs (AMD EPYC).", "Together these used 13 vCPU-minutes."]}}